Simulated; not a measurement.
{"formula": "Nd2Zn5Pb", "space_group": "Cmcm", "property": "Bader charges", "method": {"name": "r²SCAN, with Bader's analysis of the density", "program": "our DFT code", "known_error": "In our tests on ten compounds of lanthanides with 4f in the core, our DFT code's charge on the lanthanide was 0.03 to 0.08 e higher than VASP's, and no other element's differed by more."}, "notes": ["Sites are numbered by element in the order of the structure's list, and are given only where an element's atoms differ by 0.05 e or more.", "A Bader charge is not an oxidation state: in a salt it's usually smaller, and in an alloy it also counts how the atoms share the space.", "Our own script averages the atoms' charges, and gives any maximum of the density on a bond between two like atoms of a non-metal or metalloid to those atoms.", "Electrons between the atoms, as in an electride, count as an atom's unless the density has a maximum there.", "The values leave out spin–orbit coupling.", "The remaining notes are on the crystal's structure and ground state.", "Nd is calculated as trivalent, with its 4f electrons held in the core, so their moment and levels are left out. Its PAW file is pslibrary's, regenerated with an added f projector that was set by agreement with VASP.", "The ground state's values with spin–orbit coupling are our DFT code's without it, plus the changes that VASP finds in r²SCAN, since our DFT code can't add it with our PAW files that hold 4f electrons in the core."], "values": {"mean_charges_e": {"Nd": 1.46, "Zn": -0.35, "Pb": -1.19}, "charges_of_unlike_sites_e": {"Zn1": -0.14, "Zn2": -0.44, "Zn3": -0.36}, "mean_basin_volumes_Å3": {"Nd": 21.4, "Zn": 18.2, "Pb": 33.4}}, "structure": {"cell": {"a": 4.436, "b": 16.624, "c": 9.08}, "sites": [["Nd", "4a", 0, 0, 0], ["Nd", "4c", 0, 0.2048, 0.25], ["Zn", "4c", 0, 0.3908, 0.25], ["Zn", "8f", 0, 0.1855, 0.6098], ["Zn", "8f", 0, 0.341, 0.5137], ["Pb", "4c", 0, 0.5536, 0.25]], "relaxed_in": "r²SCAN", "starting_structure": "a measured one from the Crystallography Open Database"}, "ground_state": {"method": "r²SCAN", "program": "our DFT code", "energy_above_hull_meV_per_atom": 3, "magnetic_order_without_4f_moments": "none"}, "run_times": {"this_property": ["Our DFT code, r²SCAN single point with Bader charges (16 atoms, 270 k-points): 27 s on 16 vCPUs (AMD EPYC)."]}}